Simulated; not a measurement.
{"formula": "TiNbO4", "space_group": "P-1", "property": "magnetic ground state among collinear orders", "method": {"name": "r²SCAN+U (U = 1.4 eV on Ti)", "program": "dft", "known_error": "On oxides and halides with a U in our tests, it told rightly whether a magnet has a net moment or is an antiferromagnet in 158 of 184, missed measured ordered moments by 0.3 μB on average, and gave an order to 10 of 11 that really have none. Its competing phases and elements may have used any of our builds. Put on one zero, their energies agreed within 0.13 meV per atom in nine of ten, but about one magnetic run in fifty ended in another state."}, "notes": ["The moments are spins alone, and a site's is that within a sphere whose radius is about 0.4 of its atom's shortest bond.", "A U can give moments to a compound with one d electron that really has none, as it does the metal SrVO₃, and VO₂, whose ions really pair.", "With a U, an order of the d orbitals can distort a crystal far more than it really does."], "caution": "Some of these results are doubtful; see the notes after them.", "structure": {"cell": {"a": 4.728, "b": 5.08, "c": 5.64, "alpha": 90.3, "beta": 91.18, "gamma": 90.65}, "sites": [["Ti", "2i", 0.0054, 0.2543, 0.1648], ["Nb", "2i", 0.4938, 0.2461, 0.6804], ["O", "2i", 0.228, 0.9049, 0.1162], ["O", "2i", 0.2383, 0.4125, 0.88], ["O", "2i", 0.2772, 0.4227, 0.3838], ["O", "2i", 0.2809, 0.9257, 0.6139]], "relaxed_in": "r²SCAN+U (U = 1.4 eV on Ti)", "starting_structure": "a calculated one from the Alexandria database"}, "values": {"magnetic_order": "antiferromagnetic", "kind_of_order_is_decided_in_this_method": true, "net_moment_μB_per_formula_unit": 0.0, "site_moments_μB": {"Ti": [0.66, -0.66]}, "list_of_orders": [{"order": "the ground state's order (spins opposed in all of the Ti–Ti pairs at 3.16 Å, none at 4.51 Å and none at 4.73 Å)", "energy_meV_per_magnetic_atom": -7.8}, {"order": "spins opposed in all of the Ti–Ti pairs at 3.16 Å, none at 4.51 Å and all at 4.73 Å", "energy_meV_per_magnetic_atom": -7.6}, {"order": "spins opposed in all of the Ti–Ti pairs at 3.16 Å, all at 4.51 Å and all at 4.73 Å", "energy_meV_per_magnetic_atom": -7.3}, {"order": "spins opposed in half of the Ti–Ti pairs at 3.16 Å, all at 4.51 Å and none at 4.73 Å", "energy_meV_per_magnetic_atom": -7.2}, {"order": "parallel spins", "energy_meV_per_magnetic_atom": 0}]}, "ground_state": {"method": "r²SCAN+U", "program": "dft", "energy_above_hull_meV_per_atom": 0}, "notes_on_the_results": {"notes": ["By their coarse meshes of k-points, the list's energies can be several meV off.", "The crystal's relaxation began in space group P2/c with 12 atoms in the primitive cell, and didn't keep that symmetry.", "Spins are opposed in all of the Ti–Ti pairs at 3.12 Å and in all at 3.17 Å. The spins form (001) layers 1.9 to 3.8 Å apart, two up and two down.", "This is the lowest state found from 17 collinear starts. The list's distances and energies, per Ti, are from rougher runs with fewer k-points, on the structure relaxed from parallel spins. With the two compared states relaxed and with the full k-points, this state lies 12.5 meV per Ti below parallel spins. The list leaves out further states, from −7.1 up.", "The electrons with a U may settle in several states, and this is the lowest that a search found in this cell. The orbitals with a U have less symmetry than the starting structure, and the atoms were free to follow."]}}